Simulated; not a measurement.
{"formula": "FeGaAl", "space_group": "Pmmm", "property": "surface energy and work function", "of": {"face": "(0 1 0)", "termination": "half a plane of Ga, with FeAl at 2.10 Å beneath it as cut"}, "method": {"name": "r²SCAN on a slab", "program": "dft", "known_error": "In our r²SCAN tests on four faces of Fe and Ni, work functions were 0.25 to 1.0 eV too low, and Fe's mean surface energy matched measurement; other magnets' are untested."}, "notes": ["The slab was started in the crystal's magnetic order, and no other was tried at the face.", "The surface stress is rough: in our test on one face of a metal, it went from 0.8 to 1.9 N/m with the mesh and the thickness.", "The moments are sizes, for each element's outermost atoms, however deep those lie. Each is within a sphere whose radius is about 0.4 of its atom's shortest bond, so a change in that bond at the face changes the value by that alone.", "The cut leaves half of one plane on each side, and a face that ends in a whole plane can have very different values.", "The cut breaks 18.1 Fe–Ga (2.47 Å) and 18.1 Ga–Al (2.99 Å) bonds per nm², for the two new faces together.", "The slab is bare and stoichiometric. A learned potential (PET-OMat) chose its cut and starting positions, from which r²SCAN relaxed it. A reconstruction may have been missed, and no other thickness was tried.", "The remaining notes are on the crystal's structure and ground state.", "r²SCAN puts the magnetic metals Cr, Fe and Co too low in energy beside many of their compounds, so one that has been made can seem unstable, most of all where that element is among its competing phases.", "r²SCAN can give a metal moments that are too large, or that the real one lacks, and can choose the wrong order."], "values": {"surface_energy_J_per_m2": 1.54, "work_function_eV": 4.77, "tensile_surface_stress_averaged_over_directions_N_per_m": 1.1, "outer_atoms_move_out_from_slab_middle_A": {"Ga": 0.16}, "moment_within_spheres_of_topmost_atoms_μB": {"Fe": {"least": 2.06, "greatest": 2.4}}, "their_moment_within_spheres_in_the_crystal_μB": {"Fe": 1.92}}, "structure": {"cell": {"a": 2.6, "b": 4.206, "c": 4.24}, "sites": [["Fe", "1a", 0, 0, 0], ["Ga", "1f", 0.5, 0.5, 0], ["Al", "1d", 0.5, 0, 0.5]], "relaxed_in": "r²SCAN", "starting_structure": "a calculated one from the Alexandria database", "slab": {"atoms": 48, "thickness_A": 16.8, "surface_cell": {"a": 2.6, "b": 16.96, "gamma": 90.0}}}, "ground_state": {"method": "r²SCAN", "program": "dft", "energy_above_hull_meV_per_atom": 12, "magnetic_order": "antiferromagnetic"}, "notes_on_the_results": {"notes": ["Another cut of this face gives 1.56 J/m², as the mean of its two sides."]}, "run_times": {"this_property": ["The learned potential PET-OMat, first guess at the structure, which DFT may not use (6 atoms): 10 s on 4 vCPUs (Intel Xeon).", "The learned potential PET-OMat, screening and relaxations of candidate slabs, 3 runs (at most 96 atoms): from 44 s (1 face) to 3.3 min (13 faces) on 16 vCPUs, summing to 5.0 min.", "r²SCAN relaxation in a fixed cell, 6 runs (spin-polarised, cell with vacuum): from 34 s (24 atoms, 70 k-points, 4 steps) to 2.4 min (48 atoms, 42 k-points, 5 steps) on 16 vCPUs (AMD EPYC), summing to 7.8 min.", "r²SCAN single point, 8 runs (spin-polarised): from 18 s (6 atoms, 2,310 k-points) to 2.6 min (48 atoms, 84 k-points, cell with vacuum) on 16 vCPUs (AMD EPYC), summing to 8.8 min.", "r²SCAN single point, 3 runs (spin-polarised): from 29 s (6 atoms, 2,352 k-points) to 83 s (12 atoms, 1,344 k-points) on 4 vCPUs, summing to 2.6 min.", "Together these used 6.0 vCPU-hours.", "These runs were for 6 cuts of its faces together."]}}